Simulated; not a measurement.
{"formula": "Ag2SbBS4", "space_group": "Pmn2_1", "property": "piezoelectric response", "method": {"name": "r²SCAN, from the Berry phases and stresses of strained cells, the Born charges and the vibrations at Γ, at 0 K", "program": "dft", "known_error": "In our tests of r²SCAN on three crystals like wurtzite, d₃₃ was 2 to 20% from the measured one, and a soft crystal's coefficients, or those whose electrons' and atoms' parts largely cancel, can be much further off."}, "notes": ["The coefficients are the independent ones of one domain, in Voigt's notation, with x along a and y in the plane of a and b. e is for a held strain, and d for a free crystal. Both change sign in the inverted crystal.", "The values leave out spin–orbit coupling.", "The remaining notes are on the crystal's structure and ground state.", "r²SCAN puts Cu's and Ag's filled d levels too high, so such a compound's gap is typically 0.6 to 1.1 eV too narrow, and can close."], "values": {"largest_longitudinal_e_C_per_m2": 0.88, "largest_longitudinal_d_pC_per_N": 18.7, "largest_shear_d_pC_per_N": 45.9, "size_of_hydrostatic_d_pC_per_N": 0.7, "largest_longitudinal_g_mV_m_per_N": 164, "largest_thickness_coupling_k2_percent": 2.5, "largest_shear_thickness_coupling_k2_percent": 10.0, "largest_clamped_film_e31f_C_per_m2": 1.17, "largest_harvesting_figure_GPa": 3.9, "e_C_per_m2": {"e15": 1.0, "e24": -0.23, "e31": 0.13, "e32": -0.14, "e33": 0.3}, "d_pC_per_N": {"d15": 45.9, "d24": -39.0, "d31": 0.8, "d32": -3.8, "d33": 3.7}, "elastic_constants_GPa": {"C11": 150, "C12": 35.3, "C13": 39.0, "C22": 79.9, "C23": 35.7, "C33": 108, "C44": 6.0, "C55": 21.8, "C66": 14.4}}, "structure": {"cell": {"a": 8.461, "b": 6.434, "c": 6.02}, "sites": [["Ag", "4b", 0.2524, 0.1869, 0], ["Sb", "2a", 0, 0.2893, 0.4675], ["B", "2a", 0, 0.6552, 0.9903], ["S", "2a", 0, 0.371, 0.8803], ["S", "2a", 0, 0.6499, 0.3214], ["S", "4b", 0.1871, 0.8003, 0.9076]], "relaxed_in": "r²SCAN", "starting_structure": "a calculated one from the Alexandria database"}, "ground_state": {"method": "r²SCAN", "program": "dft", "energy_above_hull_meV_per_atom": 58, "magnetic_order": "none"}, "notes_on_the_results": {"notes": ["The longitudinal e is largest in size along (x, y, z) = (0.78, 0.00, 0.62), at +0.88 C/m². Of that, +0.31 comes from the electrons with the atoms held, and +0.57 from the atoms' shifts, to which the vibration at 49 cm⁻¹ (66% Ag and 29% Sb, by kinetic energy) gives +0.36.", "A plate's most nearly longitudinal thickness vibration has a coupling k² of up to 2.5%, with the plate's normal along (x, y, z) = (0.62, 0.00, 0.78). Along it, the static permittivity with the cell held is 27.1, and the stiffness against stretching is 102 GPa. A shear thickness vibration's k² is up to 10.0%, with the normal along b. Its motion is along (x, y, z) = (0.00, 0.00, 1.00), with an e of 0.23 C/m² in size and a stiffness at zero field of 6.0 GPa. The static permittivity along that normal is 9.3.", "In a film that its substrate holds in the plane, the transverse coefficient e₃₁,f, which is the charge on its faces for a stretch in the plane, is up to 1.17 C/m² in size, with the film's normal along (x, y, z) = (0.86, 0.00, 0.51). With that normal, e₃₁,f is −1.17 C/m² for a stretch along (x, y, z) = (−0.51, 0.00, 0.86), against −0.41 for one across that. Of the −1.17, −0.72 comes from the electrons with the atoms held, and −0.45 from the atoms' shifts, to which the vibration at 49 cm⁻¹ (66% Ag and 29% Sb, by kinetic energy) gives −0.58. The harvesting figure e₃₁,f²/ε is up to 3.9 GPa, with the normal along (x, y, z) = (0.77, 0.00, 0.64), where e₃₁,f is 1.11 C/m² in size and the film's relative permittivity is 36.0.", "In size, the largest longitudinal d is 18.7 pC/N, along (x, y, z) = (0.80, 0.00, 0.60). The largest voltage coefficient g of a plate with electrodes on its faces, which is d over the free crystal's permittivity, both along its normal, is 164 mV m/N, along (x, y, z) = (0.00, 0.85, 0.53). The largest shear coefficient of any cut is 45.9 pC/N in size, with the field along a, and the shear in a plane that contains the field. The hydrostatic coefficient, which is the polarisation that an equal pressure on all sides gives, is 0.7 pC/N in size. For a field along the polar axis, in whichever sense gives the larger result, the least of the three principal strain coefficients is −3.7 pC/N."]}, "run_times": {"this_property": ["r²SCAN DFPT Γ-point phonons, permittivity and Born charges with their ground state (16 atoms, 72 k-points, 630-point k-mesh for the density and further k-points of its own for the field's response): 5.8 min on 16 vCPUs (Intel Xeon).", "r²SCAN single point with Berry-phase polarisation (16 atoms, 120 k-points): 61 s on 4 vCPUs (Intel Xeon).", "r²SCAN single point with Berry-phase polarisation, 6 runs (16 atoms, 120 k-points): 15 to 21 s each on 16 vCPUs (Intel Xeon), summing to 1.8 min.", "Together these used 2.1 vCPU-hours."]}}